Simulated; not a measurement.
{"layers_of": "CH3O", "formula": "CH3O", "series": "Only the coverage changes.", "face": "ScSi(010)", "about": "Part of a network of reactions for the thermal atomic layer deposition of ScSi on itself. The slab was cut from the crystal at rev-vdW-DF2's lattice (a = 3.975, b = 9.870, c = 3.658 Å), and is 7.6 Å thick, with its lowest 50% of atoms held and Sc and Si outermost. In rev-vdW-DF2 it had the lowest surface energy of 26 endings of 9 low-index faces that aren't polar, each in its smallest cell, at chemical potentials midway between those of the film's equilibria with its two neighbouring solids. In rev-vdW-DF2's tests of this slab with Cl, CO and an adatom, a finer k-mesh than the energies' moved an energy of adsorption by up to 0.01 eV (0.6%), a wider cell (where the site was the same) by 0.007 eV (0.3%), and more held layers by 0.02 eV (1.1%), where the percentages are of those energies' mean size. Its low work function can bring the program's warning of density in the vacuum, but 7.5 Å more vacuum moved the energies of HN(CH₃)₂, CH₃ and Br by at most 0.001 eV (0.1% of their binding).", "method": "Plane-wave PAW DFT in our DFT code. rev-vdW-DF2 made the structures and vibrations, from starts that learned potentials proposed, and r²SCAN+rVV10, optB88-vdW and RPBE are single points on those structures. optB88-vdW is close kin to rev-vdW-DF2, so their agreement shows little. RPBE has no dispersion, so it binds large fragments too weakly, to the slab and to each other. A star marks what is adsorbed. Energies are electronic, with no zero-point energy unless they say so. PET-MAD ran with D3 dispersion. The slab is Sc32Si32, with its lowest 32 atoms held, in a cell of 1.16 nm² by 25 Å, with a dipole correction. Its k-mesh is 2×2 shifted for structures and 3×3 for energies, which are extrapolated from a Gaussian smearing of 0.2 eV. Each energy had a search for lower electronic states. rev-vdW-DF2's also tested for a magnet, and the other methods have spin only where it found one. Each layer is the lowest that was found with every copy whole and touching the slab, and with no atom of the slab over about 1.8 Å from its site. It has to repeat with the cell, so an order that doesn't fit is missed. Copies may not come within bonding distance, of about 1.25 single bonds, except by metal, Si or B atoms, or as bare P. Nothing here tests a layer against breaking up, or against a compound of the film.", "known_errors": ["Against 9 binding energies of H, O and small molecules on Ru, Rh and Ir, derived from measurements, the mean absolute error was 0.33 eV (29% of the mean size) in rev-vdW-DF2, 0.49 (43%) in r²SCAN+rVV10, 0.33 (29%) in optB88-vdW and 0.29 (25%) in RPBE. In rev-vdW-DF2, all of them were too strong. RPBE's error is mostly that of NH₃ and two alkanes, which it binds too weakly or not at all. In rev-vdW-DF2, 7 differences between them of over 0.2 eV (0.61 on average) were 25% off, and 100% had the right sign. So rev-vdW-DF2 missed our pass mark (0.2 eV and 25%, with differences under 50% off and 85% right in sign). Trends between faces are barely tested. No measured case had a halogen, a precursor or a large ligand, or was on Mo or a compound.", "Against the 7 densest layers seen in vacuum on Ru and Rh, the mean absolute error was 0.10 of a layer (17% of the mean size) in rev-vdW-DF2, 0.14 (23%) in r²SCAN+rVV10, 0.10 (17%) in optB88-vdW and 0.08 (14%) in RPBE. Ours end where one more molecule binds by under 30 kT, partly at assumed temperatures, and Cl's and Br's were 56% and 31% too dense in rev-vdW-DF2, though slow sticking may limit the measured ones. Against 2 measured falls of binding with coverage on Ru, the mean absolute error was 0.18 eV (41% of the mean size) in rev-vdW-DF2, 0.15 (34%) in r²SCAN+rVV10, 0.18 (40%) in optB88-vdW and 0.07 (16%) in RPBE. So rev-vdW-DF2 met our pass mark (20% in the layers, and 0.2 eV and 50% in the falls). No measured case was of a large ligand, or on Mo or a compound.", "For 42 random fragments and faces, a search twice as long from another seed differed by 0.010 eV a copy on average over 216 counts (4% of their mean change with coverage), and 0.24 at worst, where no atom of the slab had moved by over 0.8 Å. Where one had, it was 0.037 eV a copy on average over 69 counts (11% of their mean change with coverage), and 0.23 at worst.", "In 54 random cases with no spin in the narrower cells, VASP's r²SCAN+rVV10 gave the changes in a copy's mean energy with coverage within 0.011 eV of this program's on average (2.4% of their mean size), and 0.05 eV at worst."], "search": "At each count the learned potential PET-MAD began 80 to 112 relaxations, of ordered and random arrangements and of changes to the lowest. Another learned potential also ranked the lowest, with short anneals. DFT relaxed up to 5 of each count, and a lower one may exist.", "reaction": "CH4(g) + H2O(g) → CH3O* + 1.5 H2(g)", "how_to_read": "A further copy's energy is the mean for those added since the row before. Structures have z from the clean slab's highest atom, and leave out H. Distances between copies leave out H. Only the last listed copy vibrates, with everything else still, and it needn't be a typical one.", "clean_face_in_rev-vdW-DF2": {"sides_Å": [[10.8, 0.0], [-0.9, 10.77]], "repeats_of_its_smallest_cell": 8, "work_function_eV": 2.93, "highest_atoms_Å": "Si 6.81 7.40 -2.08; Si 1.41 7.40 -2.08; Si 4.34 4.71 -2.08; Si 7.26 2.02 -2.08; Si 9.74 4.71 -2.08; Si 1.86 2.02 -2.08; Si 3.89 10.10 -2.08; Si 9.29 10.10 -2.08; Si 5.58 6.06 -0.42; Si 0.17 6.06 -0.42; Si 3.10 3.37 -0.42; Si 6.02 0.67 -0.42; Si 8.50 3.37 -0.42; Si 0.62 0.67 -0.42; Si 2.65 8.75 -0.42; Si 8.05 8.75 -0.42; Sc 8.28 6.06 0.00; Sc 2.87 6.06 0.00; Sc 5.80 3.37 0.00; Sc 8.72 0.67 0.00; Sc 0.40 3.37 0.00; Sc 3.32 0.67 0.00; Sc 5.35 8.75 0.00; Sc -0.05 8.75 0.00"}, "layers": [{"copies": 1, "per_nm²": 0.9, "each_further_copy_eV": {"rev-vdW-DF2": -0.69, "r²SCAN+rVV10": -0.64, "optB88-vdW": -0.84, "RPBE": -0.1, "range": "0.74 eV, 130% of their mean size (0.20 eV without RPBE)", "signs": "agree"}, "in_rev-vdW-DF2": {"copies_by_their_bonds": {"O to 2 Sc": 1}, "bonds_to_the_slab_Å": {"O–Sc": "2.18"}, "mean_bader_charge_e": -0.77, "work_function_eV": 2.93, "largest_move_of_a_slab_atom_Å": 0.3, "the_last_copy's_wavenumbers_cm-1": "56 95 105 215 224 292 1013 1121 1145 1406 1433 1444 2822 2903 2930", "structure_Å": "C 0.56 10.67 2.81; O 1.17 10.11 1.66"}}, {"copies": 3, "per_nm²": 2.6, "each_further_copy_eV": {"rev-vdW-DF2": -0.7, "r²SCAN+rVV10": -0.66, "optB88-vdW": -0.87, "RPBE": -0.04, "range": "0.83 eV, 146% of their mean size (0.21 eV without RPBE)", "signs": "agree"}, "mean_of_all_copies_eV": {"rev-vdW-DF2": -0.69, "r²SCAN+rVV10": -0.65, "optB88-vdW": -0.86, "RPBE": -0.06}, "in_rev-vdW-DF2": {"copies_by_their_bonds": {"O to 2 Sc": 3}, "bonds_to_the_slab_Å": {"O–Sc": "2.16 to 2.18"}, "to_the_nearest_other_copy_Å": "3.31 to 3.37", "mean_bader_charge_e": -0.75, "work_function_eV": 2.92, "largest_move_of_a_slab_atom_Å": 0.32, "the_last_copy's_wavenumbers_cm-1": "63 105 119 172 234 306 996 1123 1146 1413 1433 1433 2857 2908 2938", "structure_Å": "C 0.55 10.68 2.82; O 1.15 10.13 1.66; C 3.50 7.97 2.77; O 4.15 7.37 1.65; C 6.44 5.25 2.78; O 7.10 4.65 1.67"}}, {"copies": 5, "per_nm²": 4.3, "each_further_copy_eV": {"rev-vdW-DF2": -0.72, "r²SCAN+rVV10": -0.68, "optB88-vdW": -0.9, "RPBE": -0.17, "range": "0.73 eV, 118% of their mean size (0.22 eV without RPBE)", "signs": "agree"}, "mean_of_all_copies_eV": {"rev-vdW-DF2": -0.71, "r²SCAN+rVV10": -0.66, "optB88-vdW": -0.88, "RPBE": -0.1}, "in_rev-vdW-DF2": {"copies_by_their_bonds": {"O to 2 Sc": 3, "O to 1 Sc": 2}, "bonds_to_the_slab_Å": {"O–Sc": "1.88 to 2.16"}, "to_the_nearest_other_copy_Å": "3.36 to 3.81", "mean_bader_charge_e": -0.7, "work_function_eV": 3.18, "largest_move_of_a_slab_atom_Å": 0.33, "the_last_copy_is_bonded": "O to 1 Sc", "the_last_copy's_wavenumbers_cm-1": "44 59 66 157 159 385 1133 1135 1139 1421 1434 1436 2852 2895 2902", "structure_Å": "C 0.41 10.56 2.73; O 1.21 10.07 1.66; C 4.68 6.85 2.79; O 4.06 7.45 1.65; C 7.60 4.00 2.75; O 7.02 4.73 1.66; C 8.59 0.57 3.56; O 8.65 0.60 2.17; C 0.80 3.73 3.51; O 0.53 3.49 2.17"}}, {"copies": 7, "per_nm²": 6.0, "each_further_copy_eV": {"rev-vdW-DF2": -0.48, "r²SCAN+rVV10": -0.38, "optB88-vdW": -0.68, "RPBE": 0.13, "range": "0.81 eV, 194% of their mean size (0.30 eV without RPBE)", "signs": "differ, but only by RPBE's"}, "mean_of_all_copies_eV": {"rev-vdW-DF2": -0.64, "r²SCAN+rVV10": -0.58, "optB88-vdW": -0.82, "RPBE": -0.04}, "in_rev-vdW-DF2": {"copies_by_their_bonds": {"O to 1 Sc": 5, "O to 2 Sc": 2}, "bonds_to_the_slab_Å": {"O–Sc": "1.86 to 2.19"}, "to_the_nearest_other_copy_Å": "3.43 to 3.76", "mean_bader_charge_e": -0.65, "work_function_eV": 3.65, "largest_move_of_a_slab_atom_Å": 0.44, "the_last_copy_is_bonded": "O to 1 Sc", "the_last_copy's_wavenumbers_cm-1": "76 93 124 168 181 404 1124 1133 1137 1419 1431 1434 2876 2924 2942", "structure_Å": "C 1.22 3.43 3.42; O 0.68 3.44 2.14; C 8.72 1.66 3.38; O 8.73 1.04 2.13; C 3.62 0.44 3.56; O 3.40 0.62 2.20; C 10.06 6.66 2.81; O 9.42 7.34 1.72; C 3.07 6.82 3.45; O 2.95 6.31 2.16; C 6.33 5.22 2.79; O 7.11 4.72 1.71; C 6.22 9.06 3.40; O 5.64 8.84 2.15"}}, {"copies": 8, "per_nm²": 6.9, "each_further_copy_eV": {"rev-vdW-DF2": -0.41, "r²SCAN+rVV10": -0.41, "optB88-vdW": -0.64, "RPBE": 0.74, "range": "1.38 eV, 251% of their mean size (0.23 eV without RPBE)", "signs": "differ, but only by RPBE's"}, "mean_of_all_copies_eV": {"rev-vdW-DF2": -0.61, "r²SCAN+rVV10": -0.56, "optB88-vdW": -0.8, "RPBE": 0.06}, "in_rev-vdW-DF2": {"copies_by_their_bonds": {"O to 1 Sc": 5, "O to 2 Sc": 3}, "bonds_to_the_slab_Å": {"O–Sc": "1.86 to 2.19"}, "to_the_nearest_other_copy_Å": "3.07 to 3.46", "mean_bader_charge_e": -0.66, "work_function_eV": 3.66, "largest_move_of_a_slab_atom_Å": 0.76, "the_last_copy_is_bonded": "O to 1 Sc", "the_last_copy's_wavenumbers_cm-1": "87 104 126 181 190 402 1115 1137 1137 1423 1431 1433 2878 2925 2943", "structure_Å": "C 4.74 2.25 2.62; O 3.87 1.28 2.18; C 1.22 3.54 3.44; O 0.70 3.43 2.15; C 8.75 1.73 3.36; O 8.73 1.06 2.14; C 6.49 5.42 2.85; O 7.13 4.78 1.74; C 10.09 6.66 2.85; O 9.44 7.33 1.75; C 0.25 10.37 2.94; O 0.92 9.80 1.81; C 5.85 9.31 3.45; O 5.55 8.94 2.14; C 2.97 7.06 3.36; O 2.92 6.38 2.14"}}, {"copies": 9, "per_nm²": 7.7, "mean_of_all_copies_eV": {"rev-vdW-DF2": -0.54, "r²SCAN+rVV10": -0.51, "optB88-vdW": -0.74, "RPBE": 0.18}, "in_rev-vdW-DF2": {"copies_by_their_bonds": {"O to 2 Sc": 5, "O to 1 Sc": 4}, "bonds_to_the_slab_Å": {"O–Sc": "1.87 to 2.18"}, "to_the_nearest_other_copy_Å": "2.91 to 3.53", "mean_bader_charge_e": -0.67, "work_function_eV": 3.31, "largest_move_of_a_slab_atom_Å": 1.26, "the_last_copy_is_bonded": "O to 1 Sc", "the_last_copy's_wavenumbers_cm-1": "105 130 167 175 219 385 1132 1135 1136 1419 1433 1439 2860 2902 2928", "structure_Å": "C 6.31 5.39 2.86; O 7.01 4.69 1.82; C 5.03 9.47 3.45; O 5.27 8.99 2.16; C 8.37 9.81 3.21; O 8.78 10.17 1.89; C 8.28 2.25 3.08; O 7.65 1.75 1.90; C 2.75 6.55 3.50; O 2.84 6.18 2.16; C 1.49 10.19 2.69; O 0.67 9.15 2.31; C 4.07 2.55 2.98; O 4.60 1.92 1.82; C 9.75 6.39 3.06; O 9.12 7.06 1.96; C 0.64 3.18 3.57; O 0.49 3.28 2.19"}}, {"copies": 10, "per_nm²": 8.6, "mean_of_all_copies_eV": {"rev-vdW-DF2": -0.45, "r²SCAN+rVV10": -0.42, "optB88-vdW": -0.65, "RPBE": 0.29}, "in_rev-vdW-DF2": {"copies_by_their_bonds": {"O to 2 Sc": 5, "O to 1 Sc": 5}, "bonds_to_the_slab_Å": {"O–Sc": "1.87 to 2.27"}, "to_the_nearest_other_copy_Å": "2.79 to 3.55", "mean_bader_charge_e": -0.65, "work_function_eV": 3.46, "largest_move_of_a_slab_atom_Å": 1.64, "the_last_copy_is_bonded": "O to 2 Sc", "the_last_copy's_wavenumbers_cm-1": "145 168 189 226 241 398 1007 1136 1148 1419 1432 1454 2899 2958 3013", "structure_Å": "C 9.64 9.91 3.21; O 9.62 9.79 1.79; C 5.38 3.26 3.50; O 5.68 3.31 2.14; C 0.35 7.07 2.85; O 1.19 7.75 1.89; C 5.92 10.76 2.89; O 6.64 10.13 1.82; C 8.22 5.82 3.56; O 8.21 5.96 2.18; C 5.48 7.56 3.07; O 4.57 8.04 2.06; C 1.44 3.21 3.43; O 0.95 3.78 2.26; C 3.27 -0.07 3.47; O 3.30 0.40 2.16; C 2.99 6.07 4.51; O 3.08 5.94 3.12; C 9.04 2.57 2.91; O 9.72 1.90 1.85"}}, {"copies": 12, "per_nm²": 10.3, "mean_of_all_copies_eV": {"rev-vdW-DF2": -0.26, "r²SCAN+rVV10": -0.26, "optB88-vdW": -0.47, "RPBE": 0.62}, "in_rev-vdW-DF2": {"copies_by_their_bonds": {"O to 2 Sc": 8, "O to 1 Sc": 3, "C to 1 Sc; O to 2 Sc": 1}, "bonds_to_the_slab_Å": {"C–Sc": "2.63", "O–Sc": "1.90 to 2.19"}, "to_the_nearest_other_copy_Å": "2.84 to 3.01", "mean_bader_charge_e": -0.67, "work_function_eV": 3.0, "largest_move_of_a_slab_atom_Å": 1.67, "the_last_copy_is_bonded": "O to 2 Sc", "the_last_copy's_wavenumbers_cm-1": "196 202 263 278 346 395 1029 1130 1140 1417 1455 1461 2913 2996 3070", "structure_Å": "C 9.98 1.41 3.07; O 9.54 1.86 1.80; C 7.35 3.56 3.46; O 6.66 3.75 2.26; C 9.08 8.94 3.67; O 9.88 8.92 2.54; C 6.84 6.67 2.98; O 7.26 7.16 1.71; C 1.36 10.70 3.56; O 1.59 10.45 2.17; C 1.41 7.41 3.83; O 1.66 7.60 2.44; C 1.82 3.48 2.43; O 1.55 2.34 1.64; C 3.91 5.33 4.33; O 3.69 5.69 3.00; C 10.08 5.53 2.69; O 9.56 4.77 1.61; C 6.95 0.29 2.60; O 7.76 -0.57 1.81; C 4.42 8.66 3.46; O 4.56 8.27 2.11; C 4.48 2.12 3.39; O 4.43 2.00 1.98"}}, {"copies": 14, "per_nm²": 12.0, "mean_of_all_copies_eV": {"rev-vdW-DF2": 0.06, "r²SCAN+rVV10": 0.06, "optB88-vdW": -0.14, "RPBE": 0.99}, "in_rev-vdW-DF2": {"copies_by_their_bonds": {"O to 2 Sc": 7, "O to 1 Sc": 4, "C to 1 Sc; H to 1 Sc; O to 2 Sc and 1 Si": 1, "C to 1 Sc; O to 2 Sc": 1, "C to 2 Sc; O to 2 Sc": 1}, "bonds_to_the_slab_Å": {"C–Sc": "2.60 to 2.81", "H–Sc": "2.28", "O–Sc": "1.92 to 2.47", "O–Si": "1.85"}, "to_the_nearest_other_copy_Å": "2.59 to 2.83", "mean_bader_charge_e": -0.68, "work_function_eV": 3.06, "largest_move_of_a_slab_atom_Å": 1.72, "the_last_copy_is_bonded": "C to 2 Sc; O to 2 Sc", "the_last_copy's_wavenumbers_cm-1": "191 205 235 310 381 417 988 1125 1178 1415 1432 1483 2866 2964 3052", "structure_Å": "C 8.44 6.21 4.80; O 8.07 6.18 3.47; C 1.11 8.05 3.36; O 1.24 8.07 1.95; C 2.02 3.27 3.30; O 1.53 2.84 2.03; C 10.20 1.78 3.51; O 9.74 2.05 2.18; C 3.20 5.97 4.10; O 2.74 5.89 2.79; C 7.41 3.28 3.40; O 6.97 2.78 2.14; C 9.17 9.31 2.67; O 9.46 8.13 1.97; C 6.24 8.09 3.35; O 6.58 7.94 1.97; C 5.42 5.30 2.12; O 6.23 5.22 0.92; C 3.71 9.50 2.28; O 3.97 8.20 1.84; C 4.76 1.80 3.42; O 4.38 1.97 2.05; C 1.19 10.86 4.47; O 1.25 11.06 3.09; C 6.54 10.86 4.51; O 6.66 11.02 3.13; C 10.42 5.18 2.51; O 9.52 4.90 1.45"}}], "denser_layers": "With 16 copies DFT's relaxations left no such layer: one of the slab's atoms left its site (2 starts). So the last row is where the search ended, and a real layer may saturate before or after it.", "whether_the_methods_agree_on_further_copies": {"margin_eV": 0.05, "on_each_member's_sign": {"agree": 2, "disagree": 2, "too_close_to_tell": 1}, "on_each_pair's_order": {"agree": 6, "disagree": 0, "too_close_to_tell": 4}}, "doubts": ["Some of these results are doubtful; see the notes after them."], "notes_on_the_results": {"doubts": ["With 9, 10, 12, 14 in the cell, atoms of the slab move by up to 1.7 Å, which the listed structures don't show. So those energies include a lifting of atoms or a rebuilding of the face, which wasn't searched for itself. They can lie several eV a cell above the lowest, so no further copy's energy is listed between such a row and the next."]}, "run_times": ["a search for a fragment's layers with the learned potential PET-MAD (144 atoms): 8,882 s on 16 vCPUs (AMD EPYC).", "anneals by molecular dynamics, and relaxations with a learned potential, and not DFT, 10 runs (69 to 144 atoms): 89 to 146 s each on one shared H100.", "relaxations with a learned potential, and not DFT, 10 runs (69 to 144 atoms): 1 to 3 s each on one shared H100.", "rev-vdW-DF2 relaxation of a slab in our DFT code, 41 runs (64 to 144 atoms): 43 to 668 s each on 16 vCPUs (AMD EPYC, Intel Xeon).", "rev-vdW-DF2 single point on a slab in our DFT code, with a search for lower electronic states, 11 runs (64 to 134 atoms): 26 to 961 s each on 16 vCPUs (AMD EPYC, Intel Xeon).", "r²SCAN+rVV10 single point on a slab in our DFT code, with a search for lower electronic states, 10 runs (64 to 134 atoms): 91 to 480 s each on 16 vCPUs (AMD EPYC, Intel Xeon).", "optB88-vdW single point on a slab in our DFT code, with a search for lower electronic states, 10 runs (64 to 134 atoms): 34 to 140 s each on 16 vCPUs (AMD EPYC, Intel Xeon).", "RPBE single point on a slab in our DFT code, with a search for lower electronic states, 10 runs (64 to 134 atoms): 37 to 97 s each on 16 vCPUs (AMD EPYC, Intel Xeon).", "rev-vdW-DF2 force constants of an adsorbate by finite differences in our DFT code, 9 runs (69 to 134 atoms): 391 to 1,332 s each on 16 vCPUs (AMD EPYC, Intel Xeon)."]}